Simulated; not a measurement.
{"subject": "A step of wet etching: the Al–P bond of Al(OH)₂(H₂O)–PH₂, attacked in water by H₂O₂, as an oxidant, with 3 further water molecules", "context": "The cluster is a free molecule that stands for one site of AlP, with no lattice to hold it. A metal starts with at most four neighbours here, fewer than it has in many solids, and so may react far more easily than its film. Its levels include its uptake of water, which is taken to be fast, so they aren't like for like with a nonmetal's. It can take up only the case's own few waters, which it shares with any second metal, so it may still have too few. The etchant is met in peroxide baths. Clusters and etchants are crossed systematically, so this needn't be a workable etch, and one step's rate isn't a film's etch rate.", "cluster_smiles": "[OH][Al:1]([OH])(<-[OH2])[PH2:2]", "etchant_smiles": "[OH:3][OH:4]", "numbered_atoms": "1 is the centre, 2 leaves it, and 3 or an atom like it attacks, and parts from 4. Protons on N, O, S and halogens are free to move, so the names are of the starting forms.", "total_charge": 0, "method": {"search": "A learned potential (OrbMol-v2), with a correction for the solvent that we fitted to DFT, searched at random for the complexes, intermediates and saddles, with protons passing directly or by way of the other molecules. It kept only paths on which the named etchant breaks the named bond, though a water may bind the centre too, and which leave the cluster's other bonds whole. So an attack by another of the molecules, on another bond or on a capping group may be faster. Most of that search ran on a quicker network that we taught to copy the potential, which then refined the lowest. A second search tried more of the waters on each metal, and other ways of sharing them and their protons, at the minima and saddles of the likelier paths, and a third did so again at those that then seemed to decide the barrier. DFT converged those that seemed clearly lower, and ωB97M-V chose among them. B3LYP-D4 binds each of a metal's ligands about 10 kJ/mol more weakly than ωB97M-V. That, and its liking for H₃O⁺, were then allowed for in choosing those forms, the paths and the side wells. All structures are closed shells, so no path by way of radicals, or of the solid's own electrons and holes, was searched.", "structures_and_vibrations": "B3LYP-D4 in PySCF, in a C-PCM continuum of water with SMD's radii (but at least 2 Å for metals), then converged the lowest candidates, followed each saddle downhill to both its ends by relaxations in short steps, and gave the vibrations, by differences of its forces. Its basis is def2-SVP on H to F, and def2-TZVP on heavier atoms without the main groups' f functions, with diffuse functions on N, chalcogens and halogens. Every structure, vibration and energy here is from DFT or beyond. ", "energies": "Final energies are single points by PySCF, in the def2-TZVPD basis with density fitting, in SMD's continuum of water at 25 °C, with SMD18's radii for Br and I and at least 2 Å for each metal. Elements past Kr have def2's scalar-relativistic core potentials, and there is no other relativity, no spin–orbit coupling and no counterpoise correction. The second continuum is C-PCM, with 1.2 times the van der Waals radii (1.32 Å for H, and at least 2.4 Å for metals) and no surface tensions. The values in a vacuum are on the same structures. There most ions with two or more negative charges don't bind their last electrons, which only the basis holds in. CCSD(T) is a composite estimate of its basis limit in a vacuum, with ωB97M-V's solvation energy added: Hartree–Fock in quadruple zeta, MP2's correlation extrapolated from triple and quadruple zeta (both by PySCF), and Psi4's DLPNO-CCSD(T) less its local MP2 in triple zeta, with its normal cut-offs, but for a tight one on pairs and looser ones on triples. The bases are jun-cc-pV(n+d)Z for H, B to F and Al to Cl, cc-pwCVnZ for the d block, and aug-cc-pwCVnZ less its highest diffuse shell for the heavier p block, with core potentials from Cu on. The d block's outer cores and the heavier p block's d shells are correlated, and other cores are frozen. On 14 small reactions of ours, the local approximation was 0.014 eV (0.6% of their mean size) from canonical CCSD(T) on average, and at most 0.04 eV (3%), and bound every complex a little too weakly.", "charges_and_bond_orders": "Charges, Wiberg's bond orders (both in intrinsic atomic orbitals) and frontier levels are ωB97M-V's in SMD. Atoms are numbered by their lines in that point's own structure, and angles are in degrees.", "free_energies": "A free energy adds to each method's energy the zero-point and thermal terms of a rigid rotor and harmonic oscillator, with Grimme's free-rotor entropy for soft modes, at 1 mol/L. Each state is the lowest arrangement that was found for it, with no symmetry number or entropy of conformers, so values are for one bond. Changes of conformer and of hydrogen bonds, the moves of protons away from an intermediate's centre or within the reactants' and products' complexes, and a metal's uptake of water are all taken to be fast.", "barriers_and_rates": "The barrier is the largest rise in free energy along the path, from the separate reactants, their complex, or any intermediate that is reached before that rise's top. B3LYP-D4, with estimated thermal terms, judges which minima off the path are so reached. But where such a minimum seemed deep enough to raise the barrier, and its way in lay within about 30 kJ/mol of that top, ωB97M-V at 25 °C settles it for all methods. Every method's barrier is along the path that is lowest by ωB97M-V, which needn't be its own lowest. Rates are Eyring's, with no tunnelling or recrossing. The continuum is that of pure water at 25 °C at every temperature, which is a rough stand-in for a hot or concentrated bath, and its own entropy is counted in the energy. Bringing molecules together costs a gas's entropy here, so a barrier from the separate reactants probably grows too fast with temperature, by roughly 15 kJ/mol in 100 K, and these rates give no reliable activation energy."}, "known_errors": "These calculations missed their check against measurements, in every method. On 31 measured rates of molecules in water, ωB97M-V's barriers are 13 kJ/mol (17%) off on average, which is over a hundredfold in rate. It orders 49 of 53 clearly different pairs of molecules' rates rightly, but its differences are about as far off as the measured ones are large. Against 19 etch rates of Si, Ge and their compounds, each taken as one site's barrier, it's 27 kJ/mol (30%) off, and orders only 16 of 21 clear pairs rightly, so it doesn't predict selectivities. Its 22 activation energies are 30 kJ/mol (51%) too low on average. No molecule tested an oxidation, fluoride's attack on Si, or any bond of Si or Ge but Si–O, and nothing tested HfO₂, ZrO₂, a low-k film or any III–V compound but AlN. For metals, ωB97M-V's barriers are 15 kJ/mol (29%) too low on average for eight exchanges on dissolved Al and Ga. Against nine etch rates of metals' oxides they are 44 (54%) too low, and order only 8 of 14 clear pairs rightly. In our oxidations by peroxides, ωB97M-V is on average 14 kJ/mol (about 12% of the barrier) above CCSD(T) at 100 highest saddles whose O–O is over 1.7 Å, by up to 49, but on average level with it at 292 shorter ones. So a barrier with a long O–O is probably too high, and its choice between two mechanisms with unlike O–O lengths is unreliable. The products' complex is the lowest oxidised form that was found, which may lie further steps beyond the last saddle. In our own tests, three new searches in place of the one, with an earlier and less thorough way of following them up, moved 102 barriers by 4 kJ/mol (6%) on average, 13 of them by over 10, and by at most 26. Converging and vibrating the structures again in a triple-zeta basis on every atom moved 21 smaller cases' barriers by 1.2 kJ/mol (1.4%) on average, and by at most 4. The forces leave out the grid's response. Adding it, on a finer grid, moved 34 structures' free energies by 0.3 kJ/mol on average (0.4% of a typical barrier), and by at most 3.", "separate_reactants": {"about": "The zero of every level is the cluster alone at 1 mol/L, and the etchant together with its waters at 1 mol/L, each in the continuum. Its metal has taken up no more water there, so the other levels include any that it then binds.", "cluster": {"centre": "Al2", "centre's_charge": 1.37, "centre's_neighbours": [{"atoms": "Al2–P5", "group": "PH₂, which leaves", "length_ang": 2.36, "bond_order": 0.81, "charge": -0.38}, {"atoms": "Al2–O1", "group": "OH", "length_ang": 1.745, "bond_order": 0.64, "charge": -0.99, "hydrogen_bonds_accepted": 0, "angle_from_the_leaving_atom": 114}, {"atoms": "Al2–O3", "group": "OH", "length_ang": 1.744, "bond_order": 0.65, "charge": -0.99, "hydrogen_bonds_accepted": 0, "angle_from_the_leaving_atom": 116}, {"atoms": "Al2–O4", "group": "OH₂", "length_ang": 1.909, "bond_order": 0.35, "charge": -0.7, "hydrogen_bonds_accepted": 0, "angle_from_the_leaving_atom": 111}], "highest_filled_eV": -8.719, "lowest_empty_eV": 0.568}, "etchant_with_its_waters": {"molecules": "H₂O₂ + 3 H₂O", "highest_filled_eV": -10.452}}, "mechanism": "oxidation in several steps", "lowest_path_found": [{"point": "the reactants' complex", "molecules": "AlH₆PO₃ + H₂O₂ + 3 H₂O", "free_energy_at_25_C_kJ_per_mol": {"ωB97M-V": -6.5, "PBE0-D3(BJ)": -17.1, "r²SCAN-D4": -20.6, "LC-ωPBE-D3(BJ)": -7.0, "CCSD(T)": -0.8, "ωB97M-V in C-PCM": -19.3}, "energy_without_thermal_terms_by_ωB97M-V_kJ_per_mol": -73.7, "centre": "Al2", "centre's_charge": 1.34, "centre's_neighbours": [{"atoms": "Al2–P5", "group": "PH₂, which leaves", "length_ang": 2.359, "bond_order": 0.84, "charge": -0.36}, {"atoms": "Al2–O1", "group": "OH", "length_ang": 1.763, "bond_order": 0.59, "charge": -0.93, "hydrogen_bonds_accepted": 1, "angle_from_the_leaving_atom": 115}, {"atoms": "Al2–O3", "group": "OH", "length_ang": 1.763, "bond_order": 0.59, "charge": -0.94, "hydrogen_bonds_accepted": 1, "angle_from_the_leaving_atom": 118}, {"atoms": "Al2–O4", "group": "OH₂", "length_ang": 1.856, "bond_order": 0.42, "charge": -0.76, "hydrogen_bonds_accepted": 0, "angle_from_the_leaving_atom": 107}]}, {"point": "saddle 1", "what": "Between the two ends of its descents, H23 moves from O10 to P5.", "unstable_mode_per_cm": "1096i", "that_mode_mostly_changes": ["O10–H23", "P5–H23"], "free_energy_at_25_C_kJ_per_mol": {"ωB97M-V": 42.3, "PBE0-D3(BJ)": 20.0, "r²SCAN-D4": 14.3, "LC-ωPBE-D3(BJ)": 31.4, "CCSD(T)": 49.3, "ωB97M-V in C-PCM": 30.0}, "energy_without_thermal_terms_by_ωB97M-V_kJ_per_mol": -11.0, "centre": "Al2", "centre's_charge": 1.4, "centre's_neighbours": [{"atoms": "Al2–P5", "group": "PH₂, which leaves", "length_ang": 2.401, "bond_order": 0.65, "charge": -0.15}, {"atoms": "Al2–O1", "group": "OH", "length_ang": 1.767, "bond_order": 0.57, "charge": -0.94, "hydrogen_bonds_accepted": 1, "angle_from_the_leaving_atom": 106}, {"atoms": "Al2–O3", "group": "OH", "length_ang": 1.749, "bond_order": 0.65, "charge": -0.99, "hydrogen_bonds_accepted": 0, "angle_from_the_leaving_atom": 113}, {"atoms": "Al2–O4", "group": "OH", "length_ang": 1.764, "bond_order": 0.57, "charge": -0.93, "hydrogen_bonds_accepted": 1, "angle_from_the_leaving_atom": 106}], "other_changing_bonds": [{"atoms": "P5–H23", "length_ang": 1.719, "bond_order": 0.52}, {"atoms": "O10–H23", "length_ang": 1.229, "bond_order": 0.4}]}, {"point": "intermediate 1", "what": "an intermediate with the bond whole, and no new group other than water on the metal", "molecules": "AlH₆PO₃ + H₂O₂ + 3 H₂O", "free_energy_at_25_C_kJ_per_mol": {"ωB97M-V": -18.4, "PBE0-D3(BJ)": -23.4, "r²SCAN-D4": -31.8, "LC-ωPBE-D3(BJ)": -24.7, "CCSD(T)": -15.6, "ωB97M-V in C-PCM": -30.3}, "energy_without_thermal_terms_by_ωB97M-V_kJ_per_mol": -78.2, "centre": "Al2", "centre's_charge": 1.42, "centre's_neighbours": [{"atoms": "Al2–P5", "group": "PH₃, which leaves", "length_ang": 2.464, "bond_order": 0.55, "charge": 0.24}, {"atoms": "Al2–O1", "group": "OH", "length_ang": 1.745, "bond_order": 0.62, "charge": -0.94, "hydrogen_bonds_accepted": 1, "angle_from_the_leaving_atom": 106}, {"atoms": "Al2–O3", "group": "OH", "length_ang": 1.743, "bond_order": 0.62, "charge": -0.95, "hydrogen_bonds_accepted": 1, "angle_from_the_leaving_atom": 106}, {"atoms": "Al2–O4", "group": "OH", "length_ang": 1.741, "bond_order": 0.62, "charge": -0.95, "hydrogen_bonds_accepted": 1, "angle_from_the_leaving_atom": 105}]}, {"point": "saddle 2", "what": "Between the two ends of its descents, Al2–O6 forms.", "unstable_mode_per_cm": "80i", "that_mode_mostly_changes": ["Al2–O6"], "free_energy_at_25_C_kJ_per_mol": {"ωB97M-V": -15.5, "PBE0-D3(BJ)": -16.3, "r²SCAN-D4": -25.8, "LC-ωPBE-D3(BJ)": -20.5, "CCSD(T)": -11.3, "ωB97M-V in C-PCM": -29.9}, "energy_without_thermal_terms_by_ωB97M-V_kJ_per_mol": -72.3, "centre": "Al2", "centre's_charge": 1.39, "centre's_neighbours": [{"atoms": "Al2–P5", "group": "PH₃, which leaves", "length_ang": 2.499, "bond_order": 0.53, "charge": 0.24}, {"atoms": "Al2–O1", "group": "OH", "length_ang": 1.749, "bond_order": 0.61, "charge": -0.93, "hydrogen_bonds_accepted": 1, "angle_from_the_leaving_atom": 102}, {"atoms": "Al2–O3", "group": "OH", "length_ang": 1.752, "bond_order": 0.61, "charge": -0.94, "hydrogen_bonds_accepted": 1, "angle_from_the_leaving_atom": 95}, {"atoms": "Al2–O4", "group": "OH", "length_ang": 1.747, "bond_order": 0.61, "charge": -0.95, "hydrogen_bonds_accepted": 1, "angle_from_the_leaving_atom": 101}, {"atoms": "Al2–O6", "group": "OH(O)", "length_ang": 2.747, "bond_order": 0.11, "charge": -0.41, "hydrogen_bonds_accepted": 0, "angle_from_the_leaving_atom": 173}]}, {"point": "intermediate 2", "what": "an intermediate with the bond whole, and a new group other than water on the metal", "molecules": "AlH₈PO₅ + 3 H₂O", "free_energy_at_25_C_kJ_per_mol": {"ωB97M-V": -32.7, "PBE0-D3(BJ)": -27.4, "r²SCAN-D4": -42.6, "LC-ωPBE-D3(BJ)": -32.6, "CCSD(T)": -27.0, "ωB97M-V in C-PCM": -43.5}, "energy_without_thermal_terms_by_ωB97M-V_kJ_per_mol": -90.8, "centre": "Al2", "centre's_charge": 1.38, "centre's_neighbours": [{"atoms": "Al2–P5", "group": "PH₃, which leaves", "length_ang": 2.659, "bond_order": 0.41, "charge": 0.2}, {"atoms": "Al2–O1", "group": "OH", "length_ang": 1.759, "bond_order": 0.6, "charge": -0.94, "hydrogen_bonds_accepted": 1, "angle_from_the_leaving_atom": 93}, {"atoms": "Al2–O3", "group": "OH", "length_ang": 1.782, "bond_order": 0.54, "charge": -0.92, "hydrogen_bonds_accepted": 2, "angle_from_the_leaving_atom": 92}, {"atoms": "Al2–O4", "group": "OH", "length_ang": 1.75, "bond_order": 0.64, "charge": -0.98, "hydrogen_bonds_accepted": 0, "angle_from_the_leaving_atom": 86}, {"atoms": "Al2–O6", "group": "OH(O)", "length_ang": 2.046, "bond_order": 0.3, "charge": -0.38, "hydrogen_bonds_accepted": 0, "angle_from_the_leaving_atom": 175}]}, {"point": "saddle 3", "what": "Between the two ends of its descents, H18 moves from O9 to O1 and H22 moves from O6 to O9.", "unstable_mode_per_cm": "1111i", "that_mode_mostly_changes": ["O6–H22", "O1–H18", "O9–H22", "O9–H18"], "free_energy_at_25_C_kJ_per_mol": {"ωB97M-V": -13.2, "PBE0-D3(BJ)": -10.9, "r²SCAN-D4": -37.0, "LC-ωPBE-D3(BJ)": -16.5, "CCSD(T)": 3.0, "ωB97M-V in C-PCM": -29.0}, "energy_without_thermal_terms_by_ωB97M-V_kJ_per_mol": -64.0, "centre": "Al2", "centre's_charge": 1.36, "centre's_neighbours": [{"atoms": "Al2–P5", "group": "PH₃, which leaves", "length_ang": 2.829, "bond_order": 0.31, "charge": 0.18}, {"atoms": "Al2–O1", "group": "OH", "length_ang": 1.883, "bond_order": 0.43, "charge": -0.85, "hydrogen_bonds_accepted": 1, "angle_from_the_leaving_atom": 81}, {"atoms": "Al2–O3", "group": "OH₂", "length_ang": 1.987, "bond_order": 0.34, "charge": -0.71, "hydrogen_bonds_accepted": 0, "angle_from_the_leaving_atom": 84}, {"atoms": "Al2–O4", "group": "OH", "length_ang": 1.81, "bond_order": 0.53, "charge": -0.96, "hydrogen_bonds_accepted": 1, "angle_from_the_leaving_atom": 166}, {"atoms": "Al2–O6", "group": "O(O)", "length_ang": 1.996, "bond_order": 0.36, "charge": -0.49, "hydrogen_bonds_accepted": 1, "angle_from_the_leaving_atom": 76}, {"atoms": "Al2–O8", "group": "OH", "length_ang": 1.81, "bond_order": 0.53, "charge": -0.94, "hydrogen_bonds_accepted": 1, "angle_from_the_leaving_atom": 87}], "other_changing_bonds": [{"atoms": "O1–H18", "length_ang": 1.274, "bond_order": 0.36}, {"atoms": "O6–H22", "length_ang": 1.243, "bond_order": 0.38}, {"atoms": "O9–H18", "length_ang": 1.156, "bond_order": 0.48}, {"atoms": "O9–H22", "length_ang": 1.181, "bond_order": 0.46}]}, {"point": "intermediate 3", "what": "an intermediate with the bond whole, and a new group other than water on the metal", "molecules": "AlH₈PO₅ + 3 H₂O", "free_energy_at_25_C_kJ_per_mol": {"ωB97M-V": -46.8, "PBE0-D3(BJ)": -41.0, "r²SCAN-D4": -55.5, "LC-ωPBE-D3(BJ)": -42.5, "CCSD(T)": -41.4, "ωB97M-V in C-PCM": -59.1}, "energy_without_thermal_terms_by_ωB97M-V_kJ_per_mol": -103.2, "centre": "Al2", "centre's_charge": 1.4, "centre's_neighbours": [{"atoms": "Al2–P5", "group": "PH₃, which leaves", "length_ang": 2.808, "bond_order": 0.34, "charge": 0.18}, {"atoms": "Al2–O1", "group": "OH", "length_ang": 1.763, "bond_order": 0.58, "charge": -0.94, "hydrogen_bonds_accepted": 1, "angle_from_the_leaving_atom": 90}, {"atoms": "Al2–O3", "group": "OH₂", "length_ang": 1.901, "bond_order": 0.37, "charge": -0.73, "hydrogen_bonds_accepted": 0, "angle_from_the_leaving_atom": 167}, {"atoms": "Al2–O4", "group": "OH", "length_ang": 1.751, "bond_order": 0.63, "charge": -0.99, "hydrogen_bonds_accepted": 0, "angle_from_the_leaving_atom": 91}, {"atoms": "Al2–O6", "group": "O(O)", "length_ang": 1.817, "bond_order": 0.53, "charge": -0.62, "hydrogen_bonds_accepted": 0, "angle_from_the_leaving_atom": 74}]}, {"point": "saddle 4", "what": "Between the two ends of its descents, P5–O6 forms, Al2–P5 breaks, O6–O7 breaks and H13 moves from O4 to O7.", "unstable_mode_per_cm": "564i", "that_mode_mostly_changes": ["O6–O7", "P5–O6"], "free_energy_at_25_C_kJ_per_mol": {"ωB97M-V": 30.6, "PBE0-D3(BJ)": 14.2, "r²SCAN-D4": -29.6, "LC-ωPBE-D3(BJ)": 53.3, "CCSD(T)": 18.9, "ωB97M-V in C-PCM": 15.3}, "energy_without_thermal_terms_by_ωB97M-V_kJ_per_mol": -25.8, "centre": "Al2", "centre's_charge": 1.46, "centre's_neighbours": [{"atoms": "Al2–P5", "group": "PH₃(O), which leaves", "length_ang": 2.843, "bond_order": 0.21, "charge": 0.37}, {"atoms": "Al2–O1", "group": "OH", "length_ang": 1.743, "bond_order": 0.66, "charge": -1.0, "hydrogen_bonds_accepted": 0, "angle_from_the_leaving_atom": 91}, {"atoms": "Al2–O3", "group": "OH", "length_ang": 1.76, "bond_order": 0.59, "charge": -0.94, "hydrogen_bonds_accepted": 1, "angle_from_the_leaving_atom": 95}, {"atoms": "Al2–O4", "group": "OH₂", "length_ang": 1.859, "bond_order": 0.41, "charge": -0.76, "hydrogen_bonds_accepted": 0, "angle_from_the_leaving_atom": 146}, {"atoms": "Al2–O6", "group": "O(O)(P)", "length_ang": 1.816, "bond_order": 0.5, "charge": -0.62, "hydrogen_bonds_accepted": 0, "angle_from_the_leaving_atom": 50}], "other_changing_bonds": [{"atoms": "P5–O6", "length_ang": 2.163, "bond_order": 0.35}, {"atoms": "O6–O7", "length_ang": 1.748, "bond_order": 0.68}]}, {"point": "the products' complex", "molecules": "AlH₆PO₄ + 4 H₂O", "free_energy_at_25_C_kJ_per_mol": {"ωB97M-V": -426.1, "PBE0-D3(BJ)": -419.4, "r²SCAN-D4": -428.5, "LC-ωPBE-D3(BJ)": -421.6, "CCSD(T)": -427.1, "ωB97M-V in C-PCM": -440.7}, "energy_without_thermal_terms_by_ωB97M-V_kJ_per_mol": -485.6, "centre": "Al2", "centre's_charge": 1.55, "centre's_neighbours": [{"atoms": "Al2–P5", "group": "PH₂(O), which leaves", "length_ang": 3.157, "bond_order": 0.04, "charge": 0.55}, {"atoms": "Al2–O1", "group": "OH", "length_ang": 1.749, "bond_order": 0.62, "charge": -0.93, "hydrogen_bonds_accepted": 1}, {"atoms": "Al2–O3", "group": "OH₂", "length_ang": 1.827, "bond_order": 0.44, "charge": -0.77, "hydrogen_bonds_accepted": 0}, {"atoms": "Al2–O4", "group": "OH", "length_ang": 1.756, "bond_order": 0.6, "charge": -0.94, "hydrogen_bonds_accepted": 1}, {"atoms": "Al2–O7", "group": "O(P)", "length_ang": 1.747, "bond_order": 0.59, "charge": -1.01, "hydrogen_bonds_accepted": 0}], "imaginary_modes_counted_as_real_per_cm": ["18i"]}], "barrier": {"at_25_C_kJ_per_mol": {"ωB97M-V": 77.5, "PBE0-D3(BJ)": 55.2, "r²SCAN-D4": 35.0, "LC-ωPBE-D3(BJ)": 95.8, "CCSD(T)": 60.3, "ωB97M-V in C-PCM": 74.4}, "range_over_the_methods_kJ_per_mol": 60.8, "that_range_as_percent_of_ωB97M-V's_barrier": 78, "by_ωB97M-V_it_runs": "from intermediate 3 to saddle 4", "its_parts_by_ωB97M-V_kJ_per_mol": {"energy_in_a_vacuum": 36.4, "the_continuum": 41.0, "zero_point_energy": -3.2, "thermal_enthalpy": -3.3, "minus_T_times_entropy": 6.5}, "the_same_rise_by_the_structures'_B3LYP-D4_kJ_per_mol": 47.0}, "rates": [{"celsius": 25, "barrier_by_ωB97M-V_kJ_per_mol": 77.5, "log10_of_the_rate_per_second_with_1_mol_per_L_of_etchant": {"ωB97M-V": -0.8, "PBE0-D3(BJ)": 3.1, "r²SCAN-D4": 6.7, "LC-ωPBE-D3(BJ)": -4.0, "CCSD(T)": 2.2, "ωB97M-V in C-PCM": -0.2}}, {"celsius": 80, "barrier_by_ωB97M-V_kJ_per_mol": 78.5, "log10_of_the_rate_per_second_with_1_mol_per_L_of_etchant": {"ωB97M-V": 1.3, "PBE0-D3(BJ)": 4.6, "r²SCAN-D4": 7.7, "LC-ωPBE-D3(BJ)": -1.5, "CCSD(T)": 3.8, "ωB97M-V in C-PCM": 1.7}}], "another_path": {"mechanism": "oxidation in several steps", "points": ["the reactants' complex", {"point": "saddle 5", "what": "Between the two ends of its descents, Al2–O6 forms.", "unstable_mode_per_cm": "71i", "that_mode_mostly_changes": ["Al2–O6"], "free_energy_at_25_C_kJ_per_mol": {"ωB97M-V": 15.3, "PBE0-D3(BJ)": 13.7, "r²SCAN-D4": 6.8, "LC-ωPBE-D3(BJ)": 17.1, "CCSD(T)": 22.4, "ωB97M-V in C-PCM": 6.9}, "energy_without_thermal_terms_by_ωB97M-V_kJ_per_mol": -51.6, "centre": "Al2", "centre's_charge": 1.3, "centre's_neighbours": [{"atoms": "Al2–P5", "group": "PH₂, which leaves", "length_ang": 2.365, "bond_order": 0.82, "charge": -0.37}, {"atoms": "Al2–O1", "group": "OH", "length_ang": 1.746, "bond_order": 0.66, "charge": -0.98, "hydrogen_bonds_accepted": 0, "angle_from_the_leaving_atom": 121}, {"atoms": "Al2–O3", "group": "OH", "length_ang": 1.788, "bond_order": 0.53, "charge": -0.9, "hydrogen_bonds_accepted": 2, "angle_from_the_leaving_atom": 117}, {"atoms": "Al2–O4", "group": "OH₂", "length_ang": 1.901, "bond_order": 0.38, "charge": -0.72, "hydrogen_bonds_accepted": 0, "angle_from_the_leaving_atom": 98}, {"atoms": "Al2–O6", "group": "OH(O)", "length_ang": 2.792, "bond_order": 0.1, "charge": -0.42, "hydrogen_bonds_accepted": 0, "angle_from_the_leaving_atom": 80}]}, {"point": "intermediate 4", "what": "an intermediate with the bond whole, and a new group other than water on the metal", "molecules": "AlH₈PO₅ + 3 H₂O", "free_energy_at_25_C_kJ_per_mol": {"ωB97M-V": 9.4, "PBE0-D3(BJ)": 9.3, "r²SCAN-D4": -1.9, "LC-ωPBE-D3(BJ)": 12.0, "CCSD(T)": 16.5, "ωB97M-V in C-PCM": -1.0}, "energy_without_thermal_terms_by_ωB97M-V_kJ_per_mol": -61.3, "centre": "Al2", "centre's_charge": 1.27, "centre's_neighbours": [{"atoms": "Al2–P5", "group": "PH₂, which leaves", "length_ang": 2.392, "bond_order": 0.78, "charge": -0.39}, {"atoms": "Al2–O1", "group": "OH", "length_ang": 1.758, "bond_order": 0.65, "charge": -0.98, "hydrogen_bonds_accepted": 0, "angle_from_the_leaving_atom": 122}, {"atoms": "Al2–O3", "group": "OH", "length_ang": 1.808, "bond_order": 0.51, "charge": -0.91, "hydrogen_bonds_accepted": 2, "angle_from_the_leaving_atom": 122}, {"atoms": "Al2–O4", "group": "OH₂", "length_ang": 1.966, "bond_order": 0.34, "charge": -0.72, "hydrogen_bonds_accepted": 0, "angle_from_the_leaving_atom": 91}, {"atoms": "Al2–O6", "group": "OH(O)", "length_ang": 2.137, "bond_order": 0.27, "charge": -0.38, "hydrogen_bonds_accepted": 0, "angle_from_the_leaving_atom": 87}]}, {"point": "saddle 6", "what": "Between the two ends of its descents, H17 moves from O6 to O9 and H21 moves from O9 to O4.", "unstable_mode_per_cm": "442i", "that_mode_mostly_changes": ["O9–H17", "O6–H17"], "free_energy_at_25_C_kJ_per_mol": {"ωB97M-V": 20.8, "PBE0-D3(BJ)": 9.2, "r²SCAN-D4": 0.9, "LC-ωPBE-D3(BJ)": 20.5, "CCSD(T)": 29.6, "ωB97M-V in C-PCM": 11.6}, "energy_without_thermal_terms_by_ωB97M-V_kJ_per_mol": -35.4, "centre": "Al2", "centre's_charge": 1.31, "centre's_neighbours": [{"atoms": "Al2–P5", "group": "PH₂, which leaves", "length_ang": 2.36, "bond_order": 0.84, "charge": -0.36}, {"atoms": "Al2–O1", "group": "OH", "length_ang": 1.757, "bond_order": 0.61, "charge": -0.94, "hydrogen_bonds_accepted": 1, "angle_from_the_leaving_atom": 114}, {"atoms": "Al2–O3", "group": "OH", "length_ang": 1.761, "bond_order": 0.6, "charge": -0.95, "hydrogen_bonds_accepted": 1, "angle_from_the_leaving_atom": 120}, {"atoms": "Al2–O6", "group": "O(O)", "length_ang": 1.862, "bond_order": 0.41, "charge": -0.47, "hydrogen_bonds_accepted": 1, "angle_from_the_leaving_atom": 106}], "other_changing_bonds": [{"atoms": "O4–H21", "length_ang": 1.55, "bond_order": 0.19}, {"atoms": "O6–H17", "length_ang": 1.208, "bond_order": 0.41}, {"atoms": "O9–H17", "length_ang": 1.205, "bond_order": 0.42}, {"atoms": "O9–H21", "length_ang": 1.029, "bond_order": 0.65}]}, {"point": "intermediate 5", "what": "an intermediate with the bond whole, and a new group other than water on the metal", "molecules": "AlH₆PO₄ + 4 H₂O", "free_energy_at_25_C_kJ_per_mol": {"ωB97M-V": 5.9, "PBE0-D3(BJ)": -0.8, "r²SCAN-D4": -5.4, "LC-ωPBE-D3(BJ)": 7.9, "CCSD(T)": 10.0, "ωB97M-V in C-PCM": 0.4}, "energy_without_thermal_terms_by_ωB97M-V_kJ_per_mol": -56.8, "centre": "Al2", "centre's_charge": 1.32, "centre's_neighbours": [{"atoms": "Al2–P5", "group": "PH₂, which leaves", "length_ang": 2.351, "bond_order": 0.85, "charge": -0.35}, {"atoms": "Al2–O1", "group": "OH₂", "length_ang": 1.851, "bond_order": 0.43, "charge": -0.75, "hydrogen_bonds_accepted": 0, "angle_from_the_leaving_atom": 113}, {"atoms": "Al2–O3", "group": "OH", "length_ang": 1.75, "bond_order": 0.62, "charge": -0.94, "hydrogen_bonds_accepted": 1, "angle_from_the_leaving_atom": 117}, {"atoms": "Al2–O6", "group": "O(O)", "length_ang": 1.807, "bond_order": 0.51, "charge": -0.58, "hydrogen_bonds_accepted": 1, "angle_from_the_leaving_atom": 112}], "imaginary_modes_counted_as_real_per_cm": ["35i"]}, {"point": "saddle 7", "what": "Between the two ends of its descents, H24 moves from O10 to P5.", "unstable_mode_per_cm": "1183i", "that_mode_mostly_changes": ["O10–H24", "P5–H24"], "free_energy_at_25_C_kJ_per_mol": {"ωB97M-V": 49.7, "PBE0-D3(BJ)": 31.2, "r²SCAN-D4": 22.1, "LC-ωPBE-D3(BJ)": 41.4, "CCSD(T)": 55.3, "ωB97M-V in C-PCM": 35.4}, "energy_without_thermal_terms_by_ωB97M-V_kJ_per_mol": -1.9, "centre": "Al2", "centre's_charge": 1.37, "centre's_neighbours": [{"atoms": "Al2–P5", "group": "PH₂, which leaves", "length_ang": 2.397, "bond_order": 0.67, "charge": -0.11}, {"atoms": "Al2–O1", "group": "OH", "length_ang": 1.741, "bond_order": 0.66, "charge": -0.98, "hydrogen_bonds_accepted": 0, "angle_from_the_leaving_atom": 118}, {"atoms": "Al2–O3", "group": "OH", "length_ang": 1.757, "bond_order": 0.59, "charge": -0.94, "hydrogen_bonds_accepted": 1, "angle_from_the_leaving_atom": 107}, {"atoms": "Al2–O6", "group": "O(O)", "length_ang": 1.805, "bond_order": 0.52, "charge": -0.58, "hydrogen_bonds_accepted": 1, "angle_from_the_leaving_atom": 96}], "other_changing_bonds": [{"atoms": "P5–H24", "length_ang": 1.688, "bond_order": 0.55}, {"atoms": "O10–H24", "length_ang": 1.266, "bond_order": 0.37}]}, "intermediate 3", "saddle 4", "the products' complex"], "barrier_at_25_C_kJ_per_mol": {"ωB97M-V": 77.5, "PBE0-D3(BJ)": 55.2, "r²SCAN-D4": 42.7, "LC-ωPBE-D3(BJ)": 95.8, "CCSD(T)": 60.3, "ωB97M-V in C-PCM": 74.4}}, "net_reaction": {"about": "That bond's reaction with the neutral reagent, between separate molecules in the continuum with no explicit water, each at 1 mol/L but for water, which is pure. The path's own products may differ from these, as by taking up water. Against eight measured equilibria, ωB97M-V's net reactions are 28 kJ/mol (109%) too favourable for the four in which HF replaces a borate's OH, and 6 (47%) off on average for the rest.", "smiles": "OO + [OH][Al]([OH])(<-[OH2])[PH2] >> O + [OH][Al]([OH])(<-[OH2])[O]P", "free_energy_at_25_C_kJ_per_mol": {"ωB97M-V": -412.3, "PBE0-D3(BJ)": -393.4, "r²SCAN-D4": -402.6, "LC-ωPBE-D3(BJ)": -405.0, "CCSD(T)": -419.1, "ωB97M-V in C-PCM": -414.1}, "energy_without_thermal_terms_by_ωB97M-V_kJ_per_mol": -426.3}, "other_saddles_or_held_points": {"about": "These are the structures' own B3LYP-D4 energies, with no thermal terms, above the reactants' complex. None is on the paths above.", "list": [{"between": ["intermediate 4", "intermediate 3"], "is_a_saddle": true, "energy_kJ_per_mol": 69.3, "changing_bonds_ang": ["P–H 1.75", "O–H 1.55", "O–H 1.03", "O–H 1.21"]}]}, "starts_in_the_search": 7081, "doubts": ["Some of these results are doubtful; see the notes after them."], "series": ["Al(OH)₂(H₂O) bound to an element of group V, in which what changes is the group that leaves", "M(OH)₂(H₂O)–PH₂, in which what changes is the element M", "Al(OH)₂(H₂O)–PH₂ with each etchant"], "structures_ang": {"the separate cluster": ["O 0.101 -1.007 1.812", "Al 0.025 -0.555 0.128", "O 0.577 -1.801 -0.960", "O 1.536 0.599 -0.050", "P -1.968 0.542 -0.502", "H -0.413 -0.489 2.446", "H -0.078 -2.422 -1.308", "H 1.779 0.935 -0.931", "H 1.648 1.335 0.578", "H -1.401 1.230 -1.612", "H -1.808 1.633 0.399"], "the reactants' complex": ["O 1.970 0.551 -0.834", "Al 0.481 -0.142 -1.477", "O 0.369 -1.736 -0.732", "O -0.881 0.889 -0.751", "P 0.253 -0.001 -3.821", "O 2.410 0.242 1.751", "O 1.164 0.634 2.362", "O -0.373 -1.489 1.799", "O 0.048 2.665 0.903", "O -2.629 -0.333 0.767", "H 2.212 1.444 -1.116", "H -0.110 -2.426 -1.211", "H -0.571 1.642 -0.145", "H -1.613 0.410 -0.242", "H 1.046 -1.147 -4.108", "H -0.983 -0.707 -3.871", "H 2.241 0.389 0.767", "H 0.583 -0.170 2.229", "H -0.062 -1.700 0.869", "H -0.260 -2.297 2.322", "H 0.471 2.007 1.510", "H -0.619 3.120 1.439", "H -1.960 -0.858 1.270", "H -3.187 -0.988 0.320"], "saddle 1": ["O -0.667 0.748 -1.839", "Al 0.798 1.524 -1.230", "O 1.642 2.559 -2.359", "O 0.261 2.455 0.169", "P 2.169 -0.243 -0.356", "O -1.323 0.243 2.145", "O -1.381 1.680 2.068", "O -2.186 -0.664 -0.204", "O -0.944 -2.992 0.547", "O 0.746 -1.476 1.902", "H -0.608 0.310 -2.700", "H 2.166 2.146 -3.059", "H 0.900 3.061 0.569", "H -0.718 1.919 1.345", "H 3.463 0.238 -0.063", "H 2.485 -1.165 -1.377", "H 0.161 -2.149 1.429", "H -1.646 -0.131 -0.864", "H -1.454 -2.232 0.171", "H -3.112 -0.589 -0.478", "H -1.761 -0.062 1.298", "H -0.538 -3.432 -0.216", "H 1.432 -1.017 0.991", "H 0.116 -0.732 2.111"], "intermediate 1": ["O -1.832 0.310 1.324", "Al -1.085 -0.027 -0.217", "O -0.435 1.399 -0.980", "O 0.054 -1.344 -0.193", "P -2.909 -0.797 -1.683", "O 2.174 0.152 1.842", "O 1.735 -1.222 1.861", "O 2.295 1.190 -0.777", "O 0.056 1.282 3.015", "O 2.010 -1.155 -2.184", "H -2.315 -0.396 1.778", "H -0.906 2.240 -0.906", "H 1.424 0.631 2.302", "H 0.683 -1.407 -0.947", "H -3.949 0.118 -1.928", "H -2.531 -1.165 -2.987", "H 2.336 0.833 0.138", "H -0.682 0.969 2.428", "H 1.335 1.395 -0.891", "H -3.618 -1.934 -1.254", "H 0.039 2.249 2.952", "H 1.101 -1.272 1.081", "H 2.769 -1.741 -2.046", "H 2.250 -0.308 -1.730"], "saddle 2": ["O -1.786 0.379 1.492", "Al -0.624 0.174 0.201", "O 0.052 1.558 -0.635", "O 0.322 -1.277 0.425", "P -2.086 -0.512 -1.705", "O 1.249 0.914 2.069", "O 2.038 -0.294 2.138", "O 1.368 0.615 -2.837", "O -0.653 0.526 3.923", "O 1.483 -2.000 -1.999", "H -2.493 1.027 1.363", "H 0.667 2.104 -0.124", "H 0.657 0.837 2.868", "H 0.763 -1.618 -0.388", "H -3.101 0.382 -2.097", "H -1.457 -0.763 -2.938", "H 2.232 1.049 -2.893", "H -1.214 0.480 3.102", "H 0.922 1.023 -2.050", "H -2.824 -1.697 -1.530", "H -0.956 1.313 4.400", "H 1.516 -0.864 1.495", "H 2.408 -2.279 -1.927", "H 1.518 -1.076 -2.353"], "intermediate 2": ["O -2.025 1.006 0.710", "Al -0.753 -0.163 0.379", "O 0.932 0.245 0.792", "O -1.129 -1.706 -0.356", "P -1.090 -1.421 2.698", "O -0.345 0.719 -1.421", "O 0.607 1.793 -1.286", "O -1.467 3.526 -0.203", "O 2.582 -1.344 -0.693", "O 0.969 -0.955 -2.828", "H -2.494 0.975 1.554", "H 1.192 0.429 1.705", "H 1.069 1.497 -0.454", "H -0.897 -1.869 -1.280", "H -2.314 -2.084 2.932", "H -0.207 -2.493 2.948", "H 0.135 0.072 -2.065", "H 1.442 -0.569 -3.581", "H -0.970 -0.744 3.931", "H -1.759 2.662 0.179", "H 2.062 -0.757 -0.084", "H 3.459 -0.935 -0.754", "H 1.663 -1.146 -2.139", "H -0.662 3.261 -0.684"], "saddle 3": ["O -1.885 0.431 0.550", "Al -0.462 -0.397 -0.364", "O 1.327 -0.955 -1.025", "O -1.281 -1.964 -0.748", "P 0.956 1.749 0.813", "O 0.187 -1.148 1.368", "O 0.047 -2.598 1.382", "O -0.566 0.614 -1.862", "O -1.521 -0.281 2.812", "O 1.881 1.034 -2.704", "H -2.759 0.236 0.180", "H 1.763 -0.318 -1.656", "H 1.989 0.793 -3.636", "H -0.534 -2.710 0.573", "H 0.655 3.036 0.312", "H 2.364 1.834 0.705", "H -1.240 1.306 -1.834", "H -1.850 0.154 1.792", "H 1.984 -1.211 -0.358", "H 0.860 2.061 2.190", "H -1.201 0.448 3.366", "H -0.599 -0.756 2.248", "H -1.007 -2.395 -1.569", "H 0.893 1.037 -2.536"], "intermediate 3": ["O -1.436 -0.249 0.542", "Al -0.724 0.873 -0.616", "O 0.602 1.586 0.544", "O -1.528 2.395 -0.941", "P -2.162 -0.363 -2.687", "O 0.511 0.241 -1.789", "O 1.901 0.408 -1.354", "O 2.222 -1.978 -0.194", "O 0.450 -1.677 1.838", "O 0.896 0.856 3.097", "H -2.260 -0.704 0.322", "H 1.454 1.326 0.112", "H -2.293 2.410 -1.528", "H 0.665 1.327 1.507", "H -1.910 -1.734 -2.919", "H -1.973 0.096 -4.010", "H 2.098 -0.490 -0.957", "H 0.765 -0.961 2.423", "H 3.104 -2.133 0.175", "H -3.575 -0.423 -2.706", "H -0.296 -1.237 1.349", "H 1.617 -1.898 0.593", "H 0.174 1.108 3.696", "H 1.699 1.224 3.500"], "saddle 4": ["O 0.938 -1.148 0.150", "Al -0.189 -0.157 -0.735", "O -1.880 -0.286 -0.266", "O 0.130 1.621 -0.294", "P -0.355 -2.081 -2.822", "O 0.210 -0.018 -2.501", "O 0.797 1.611 -2.745", "O 1.524 2.046 1.862", "O 0.618 -0.290 2.899", "O -2.032 0.043 2.423", "H 0.942 -1.015 1.116", "H -2.346 -1.112 -0.455", "H 0.541 1.967 -1.143", "H 0.719 1.834 0.503", "H -1.160 -1.869 -3.955", "H 0.845 -2.506 -3.420", "H 0.792 -0.609 3.798", "H -0.367 -0.177 2.829", "H 2.481 2.004 1.717", "H -0.865 -3.344 -2.412", "H 1.293 1.209 2.342", "H 1.723 1.373 -2.919", "H -2.033 -0.048 1.432", "H -2.328 0.950 2.595"], "the products' complex": ["O 0.058 -1.813 1.725", "Al 0.546 -0.298 0.999", "O -0.930 0.208 0.049", "O 1.946 -0.374 -0.058", "P 1.117 2.566 2.199", "O -0.560 2.327 -1.401", "O 0.817 0.970 2.169", "O -2.398 -1.563 -1.147", "O 2.058 1.737 -1.750", "O -1.646 -3.518 0.547", "H 0.698 -2.277 2.281", "H -0.848 1.048 -0.519", "H 2.073 -1.185 -0.571", "H 2.072 0.936 -1.158", "H 0.031 3.090 1.428", "H 2.027 2.725 1.107", "H -0.606 3.102 -0.819", "H -1.494 -0.473 -0.456", "H -2.085 -1.777 -2.039", "H -2.192 -2.363 -0.592", "H 2.252 1.402 -2.638", "H 0.410 2.201 -1.585", "H -2.332 -3.749 1.191", "H -1.015 -2.920 1.036"], "saddle 5": ["O -1.184 2.444 -1.398", "Al -0.310 1.028 -0.870", "O 0.255 1.099 0.825", "O 1.341 1.300 -1.772", "P -0.817 -1.107 -1.752", "O -2.429 0.320 0.804", "O -2.090 1.070 1.990", "O -1.414 -2.073 1.547", "O 2.889 -0.611 -0.944", "O 1.301 -1.321 1.259", "H -2.085 2.562 -1.067", "H 0.905 1.791 1.016", "H 2.024 0.588 -1.513", "H 1.775 2.167 -1.696", "H -0.738 -0.674 -3.107", "H -2.232 -0.987 -1.686", "H -2.136 -0.603 1.053", "H -1.128 1.251 1.792", "H -1.584 -2.244 2.486", "H -0.443 -1.917 1.489", "H 2.387 -0.978 -0.177", "H 2.955 -1.339 -1.582", "H 0.955 -0.386 1.217", "H 1.803 -1.380 2.086"], "intermediate 4": ["O -1.247 2.416 -1.273", "Al -0.466 0.949 -0.702", "O 0.368 1.081 0.897", "O 1.181 1.285 -1.723", "P -0.755 -1.147 -1.817", "O -2.089 0.383 0.567", "O -2.063 1.161 1.787", "O -1.442 -1.975 1.477", "O 2.859 -0.583 -0.910", "O 1.282 -1.382 1.301", "H -2.147 2.581 -0.964", "H 1.112 1.698 0.940", "H 1.897 0.619 -1.474", "H 1.576 2.170 -1.649", "H -0.852 -0.572 -3.115", "H -2.161 -1.280 -1.651", "H -1.925 -0.563 0.910", "H -1.082 1.340 1.829", "H -1.692 -2.090 2.407", "H -0.457 -1.896 1.480", "H 2.372 -0.992 -0.156", "H 2.963 -1.295 -1.560", "H 0.987 -0.427 1.274", "H 1.784 -1.482 2.125"], "saddle 6": ["O 0.280 -0.147 2.110", "Al -0.769 -1.075 1.048", "O -2.165 -0.041 0.759", "O -1.224 2.185 -0.513", "P -1.080 -3.311 1.736", "O -0.014 -1.173 -0.650", "O 1.344 -1.662 -0.624", "O 2.532 0.751 -1.012", "O -0.241 0.598 -2.268", "O 1.103 2.182 0.970", "H 1.010 -0.608 2.543", "H -2.945 -0.435 0.344", "H -0.402 2.324 0.022", "H -1.683 1.448 -0.030", "H -2.144 -3.584 0.831", "H -1.939 -3.001 2.828", "H -0.125 -0.326 -1.504", "H 1.871 -0.819 -0.689", "H 2.126 1.002 -1.859", "H 3.489 0.804 -1.159", "H -0.664 1.322 -1.670", "H -0.888 0.378 -2.959", "H 0.823 1.366 1.461", "H 1.705 1.825 0.285"], "intermediate 5": ["O 0.717 -0.594 0.820", "Al 0.438 -1.150 -0.923", "O 1.484 -0.097 -1.851", "O 2.065 1.582 1.145", "P 0.733 -3.466 -1.193", "O -1.262 -0.637 -1.254", "O -2.182 -1.501 -0.522", "O -1.673 -0.421 1.993", "O 1.015 2.506 -1.161", "O -1.690 1.984 -0.635", "H -0.117 -0.517 1.365", "H 1.694 -0.340 -2.763", "H 1.266 0.253 0.989", "H 1.709 2.076 0.356", "H 2.064 -3.482 -0.687", "H 0.140 -3.817 0.053", "H 1.219 1.614 -1.540", "H -2.172 -1.108 0.383", "H -1.978 0.477 2.200", "H -1.865 -0.950 2.784", "H 1.784 2.088 1.923", "H 0.050 2.451 -0.974", "H -1.588 1.017 -0.827", "H -1.850 2.032 0.319"], "saddle 7": ["O 0.712 3.197 -1.605", "Al 0.455 1.586 -0.996", "O -0.233 0.556 -2.242", "O -2.124 -0.819 -0.978", "P 2.347 0.422 -0.095", "O -0.565 1.456 0.487", "O -1.971 1.704 0.195", "O -0.400 -0.030 2.706", "O -0.479 -2.867 -0.149", "O 1.245 -1.755 1.545", "H 1.103 3.854 -1.013", "H -0.330 0.894 -3.142", "H -2.889 -1.077 -1.515", "H -1.483 -0.377 -1.603", "H 3.160 1.291 0.662", "H 3.240 0.084 -1.132", "H 0.613 -2.219 0.914", "H -2.260 0.816 -0.130", "H -0.026 0.512 3.417", "H -0.466 0.573 1.915", "H -1.131 -2.175 -0.427", "H -1.009 -3.570 0.257", "H 0.650 -1.161 2.097", "H 1.839 -0.895 0.831"]}, "notes_on_the_results": {"doubts": ["The structures' own method gives a barrier 30 kJ/mol lower, so ωB97M-V's own saddle may lie elsewhere."]}, "run_times": ["search by a learned potential (OrbMol-v2) plus a model of solvation (24 atoms): 847 s on 32 vCPUs (AMD EPYC).", "convergence of saddles, with the descents to their ends, by B3LYP-D4 in C-PCM water, in PySCF, 15 runs (24 atoms): 199 to 1,392 s each on 8 vCPUs (AMD EPYC, Intel Xeon).", "relaxation of the lowest candidates by B3LYP-D4 in C-PCM water, in PySCF, 9 runs (24 atoms): 185 to 659 s each on 8 vCPUs (AMD EPYC, Intel Xeon).", "search by a learned potential (OrbMol-v2) plus a model of solvation, 6 runs (11 to 24 atoms): 80 to 2,330 s each on 16 vCPUs (AMD EPYC, Intel Xeon).", "vibrations by B3LYP-D4 in C-PCM water, in PySCF, 15 runs (24 atoms): 514 to 930 s each on 16 vCPUs (AMD EPYC, Intel Xeon).", "def2-TZVPD single points in PySCF, in four functionals in SMD water, and in ωB97M-V also in C-PCM and a vacuum, 22 runs (3 to 24 atoms): 18 to 879 s each on 4 vCPUs (AMD EPYC, Intel Xeon).", "relaxation of the lowest candidates by B3LYP-D4 in C-PCM water, in PySCF, 6 runs (3 to 13 atoms): 17 to 306 s each on 4 vCPUs (AMD EPYC).", "vibrations by B3LYP-D4 in C-PCM water, in PySCF, 5 runs (3 to 13 atoms): 7 to 302 s each on 4 vCPUs (AMD EPYC, Intel Xeon).", "search by a learned potential (OrbMol-v2) plus a model of solvation, 2 runs (3 to 4 atoms): 10 to 60 s each on 4 vCPUs (AMD EPYC)."]}